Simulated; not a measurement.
{"formula": "Sr2Pb2CuFeO6", "space_group": "Pnc2", "property": "orbital make-up of the electronic states", "method": {"name": "r²SCAN+U (U = 2.5 eV on Fe), with Löwdin's projections of the states", "program": "our DFT code", "known_error": "In our tests on eleven compounds of Cr to Ni, VASP's U, which acts on other orbitals than our DFT code's, gave the d states 1 to 9 points more of the valence edge, in one made the lowest empty state another band's, and moved the d states' centre up by up to 0.4 eV and the anion's p down by up to 0.6 in the five where those were compared, while another choice of orbitals often changes a share by 10 to 60% of itself."}, "notes": ["Our DFT code projects the states on free atoms' orbitals, made orthogonal by Löwdin's method, and our own script averages over energy, so counts and shares are approximate.", "A shell's centre is the mean energy of the middle 80% of its filled states, over all its element's atoms, and its marks are the means around their 10% and 90% points. Its count includes its share of the bonds, so a formally empty shell has one too.", "What a shell has below the lowest energy that is counted, as in the 2s bands of N, O and F, is left out, so its count can be short.", "Energies are from the valence-band top, and states are counted down to −12 eV, or −17 for Pb 6s. A shell may have gaps between its marks, so its centre is a mean and needn't be a level. Weight in a distant band can pull a mark far out, and the centre too.", "The U lowers the filled states of the shell that it acts on and raises the empty ones, so these figures depend on its size.", "The shares of the highest filled and the lowest empty state are means over any states that are degenerate with them. Those within 0.3 eV can differ, since a flatter band nearby can outweigh that state.", "The rest of the states lies in shells that aren't named, such as most elements' outer s, or in no orbital, as between the atoms. Most metals' empty p shells aren't projected on, so their neighbours' counts and shares take in part of that weight.", "The empty d shell of Sr is projected on for the shares, and not for the counts.", "The d shell of Sr is wide enough to take in part of the neighbours' states, so its weight in the filled states can be too high.", "These states are calculated without spin–orbit coupling, which would split Pb 6p.", "The remaining notes are on the crystal's structure and ground state.", "r²SCAN binds monovalent Cu in oxides too weakly against divalent Cu and the metal, by about 0.1 eV for each Cu atom in our test against measurement. So it makes Cu₂O unstable against CuO and Cu, though the real one is stable.", "In our tests on oxides, the gap in r²SCAN with a U missed measured ones by 0.5 eV on average, and was about as often too wide as too narrow.", "With spin–orbit coupling a gap in r²SCAN+U is usually too narrow, so it needn't be nearer the real one than the gap without.", "r²SCAN+U can choose the wrong magnetic order, or give one to a crystal that really has none."], "caution": "The crystal's structure or ground state is in some doubt; see the notes after the results.", "structure": {"cell": {"a": 12.217, "b": 5.567, "c": 5.482}, "sites": [["Sr", "4c", 0.3577, -0.0005, 0], ["Pb", "4c", 0.1461, 0.0118, 0.4881], ["Cu", "2a", 0, 0, 0.0276], ["Fe", "2b", 0.5, 0, 0.4991], ["O", "4c", 0.1463, 0.0785, 0.0463], ["O", "4c", 0.3226, -0.0085, 0.4992], ["O", "4c", 0.4981, 0.2499, 0.2489]], "relaxed_in": "r²SCAN+U (U = 2.5 eV on Fe)", "starting_structure": "a measured one from the Crystallography Open Database"}, "values": {"filled_shells": {"Pb 6s": {"electrons_per_atom": 1.7, "centre_eV": -6.99, "lower_mark_eV": -8.7, "upper_mark_eV": -1.5}, "Pb 6p": {"electrons_per_atom": 1.3, "centre_eV": -3.63, "lower_mark_eV": -5.9, "upper_mark_eV": -1.3}, "Cu 3d": {"electrons_per_atom": 9.6, "centre_eV": -2.01, "lower_mark_eV": -4.1, "upper_mark_eV": -1.0}, "Fe 3d": {"electrons_per_atom": 5.7, "centre_eV": -5.86, "lower_mark_eV": -6.9, "upper_mark_eV": -1.9}, "O 2p": {"electrons_per_atom": 5.2, "centre_eV": -3.01, "lower_mark_eV": -5.6, "upper_mark_eV": -1.3}}, "shares_within_0.3_eV_of_the_valence_band_top_percent": {"O 2p": 74, "Fe 3d": 21, "the rest": 4}, "shares_within_0.3_eV_of_the_conduction_band_bottom_percent": {"Pb 6p": 48, "O 2p": 15, "Cu 3d": 12, "Fe 3d": 5, "Sr 4d": 3, "Pb 6s": 1, "the rest": 16}, "shares_of_the_highest_filled_state_percent": {"O 2p": 78, "Fe 3d": 19, "the rest": 3}, "shares_of_the_lowest_empty_state_percent": {"Pb 6p": 47, "Cu 3d": 14, "O 2p": 14, "Fe 3d": 4, "Sr 4d": 3, "Pb 6s": 2, "the rest": 16}}, "ground_state": {"method": "r²SCAN+U", "program": "our DFT code", "energy_above_hull_meV_per_atom": 5, "magnetic_order": "antiferromagnetic"}, "notes_on_the_results": {"notes": ["The remaining notes are on the crystal's structure and ground state.", "The ground state's band edges weren't searched for again with spin–orbit coupling, so its gap with that may be too wide."]}, "run_times": {"this_property": ["Our DFT code, r²SCAN+U single point with density of states, 2 runs (48 atoms, 75 k-points, 300-point k-mesh for the density of states, spin-polarised): 9.2 to 9.8 min each on 16 vCPUs (AMD EPYC).", "Of these, the runs added for the analysis of the shells (methods run: r²SCAN+U) used 2.5 vCPU-hours.", "Of these, the runs added for the analysis of the band edges (methods run: r²SCAN+U) used 2.6 vCPU-hours.", "A calculation may also rest on runs that weren't added for it."]}}